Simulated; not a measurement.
{"formula": "IrIn2", "space_group": "Fddd", "property": "surface energy and work function", "of": {"face": "(0 0 1)", "terminations": ["In, with Ir at 0.59 Å beneath it as cut", "2 In, with In at 1.55 Å beneath it as cut"]}, "method": {"name": "r²SCAN on a slab", "program": "dft", "known_error": "In our r²SCAN tests, work functions were 0.2 eV too low on average and up to 0.7 (37 faces of 16 crystals), and five elements' mean surface energies within 21% of measurement; compounds' are untested."}, "notes": ["The surface stress is rough: in our test on one face of a metal, it went from 0.8 to 1.9 N/m with the mesh and the thickness.", "The cut breaks 26.3 In–In (3.11 to 3.45 Å) and 15.1 Ir–In (2.70 to 2.82 Å) bonds per nm², for the two new faces together.", "The slab's two sides differ, so its energy and stress are their means, and any pair of numbers is in the order of the terminations.", "The slab is bare and stoichiometric. A learned potential (PET-OMat) chose its cut and starting positions, from which r²SCAN relaxed it, with its middle held. A reconstruction may have been missed, and no other thickness was tried.", "The values leave out spin–orbit coupling.", "The remaining notes are on the crystal's structure and ground state.", "A real form can lie above another if it is made at high pressure or temperature. DFT can also misrank two forms, as r²SCAN puts rutile above anatase, and hcp Co above bcc."], "values": {"mean_surface_energy_J_per_m2": 0.94, "work_function_eV": [4.34, 4.36], "mean_tensile_surface_stress_averaged_over_directions_N_per_m": 1.4, "outer_atoms_move_out_from_slab_middle_A": [{"In": -0.07}, {"In": 0.01}]}, "structure": {"origin_choice": 2, "cell": {"a": 5.356, "b": 9.92, "c": 18.046}, "sites": [["Ir", "16g", 0.125, 0.125, 0.256], ["In", "16f", 0.125, 0.2793, 0.125], ["In", "16g", 0.125, 0.125, 0.5388]], "relaxed_in": "r²SCAN", "starting_structure": "a calculated one from the Materials Project", "slab": {"atoms": 24, "thickness_A": 18.0, "surface_cell": {"a": 5.36, "b": 5.64, "gamma": 61.6}}}, "ground_state": {"method": "r²SCAN", "program": "dft", "energy_above_hull_meV_per_atom": 29, "magnetic_order": "none"}, "notes_on_the_results": {"notes": ["Another cut of this face gives 0.94 J/m².", "The remaining notes are on the crystal's structure and ground state.", "The crystal lies 29 meV per atom above another structure of this formula, one from Alexandria in space group Fm-3m."]}, "run_times": {"this_property": ["The learned potential PET-OMat, first guess at the structure, which DFT may not use (12 atoms): 8 s on 4 vCPUs (AMD EPYC).", "The learned potential PET-OMat, screening and relaxations of candidate slabs, 3 runs (at most 112 atoms): from 36 s (1 face) to 3.2 min (14 faces) on 16 vCPUs (Intel Xeon), summing to 4.5 min.", "r²SCAN relaxation in a fixed cell, 5 runs (cell with vacuum): from 2.8 min (24 atoms, 49 k-points, 5 steps) to 10 min (48 atoms, 28 k-points, 4 steps) on 16 vCPUs (AMD EPYC), summing to 33 min.", "r²SCAN single point, 9 runs: from 42 s (12 atoms, 924 k-points) to 4.6 min (36 atoms, 66 k-points, cell with vacuum) on 16 vCPUs (AMD EPYC), summing to 17 min.", "Together these used 14 vCPU-hours.", "These runs were for 5 cuts of its faces together."]}}